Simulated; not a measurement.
{"material": "amorphous SiO₂/largely crystalline HfO₂ with an oxide layer of 75% Gd and 25% Ba", "family": "dipole layers between amorphous silica and largely crystalline hafnia", "design": {"dopant": "Ba", "codopant": "Gd", "share": 75}, "added_cations_1e14_per_cm2": {"Ba": 1.81, "Gd": 5.44}, "method": "Learned potentials made this structure. NEP89 quenched the two films, and PET-MAD relaxed them, and then, with every mass set to 25 u, melted the middle of the stack at 5000 K, held it at 3200 K for 4.5 ps, cooled it to 1400 K in 9 ps and then to 100 K, and relaxed it. r²SCAN in VASP at 420 eV (PAW, Γ point, dipole correction) then relaxed it for up to 12 steps, towards 0.12 eV/Å. Atoms tagged 0 stayed where the potentials put them, and those tagged 2 moved as one body. A threshold shift is the vacuum step of a blank, which is the same stack with a layer of HfO₂, less this stack's. The learned potential is poor for open 4f shells, so it melted Y in place of Gd, and only the DFT relaxation tells the two apart. There Gd is trivalent, with its 4f electrons held in the core, so their levels are left out of the gap. Our DFT code has no PAW file of Eu, Gd or Yb with 4f in the core, so VASP calculated these cells. The undoped ones are our DFT code's.", "check_against_measurements": "This method missed its check: for six elements, differences between mean shifts were 0.32 V off, where 0.25 was allowed and predicting no change gives 0.44. That supports a large change's direction, and not its size. The other quantities are unchecked. No measured shift was compared for Ba. Measured with Gd alone, in other stacks: about −0.35 V from a cap of unknown dose, though +0.11 V without the gate's silicon overlayer (Caraveo-Frescas et al., Applied Physics Letters, 2012).", "limits": "There is no silicon channel, gate metal or fixed charge, and the layer was put at the interface by hand. The potentials have no explicit long-range electrostatics. PET-MAD's energies favour large dipoles more than r²SCAN's do, so it probably exaggerates differences between layers. The slab's free faces can set its gap. The melt's height is fixed by an assumed volume for each oxide, which the added thickness mostly repeats.", "note": "This is one small glass. Its step scatters from glass to glass by 0.6 to 1.2 V, depending on the layer, so only the mean of many is a prediction. A state's shares are of its weight inside VASP's PAW spheres, and another division would give other shares.", "zero_of_the_shifts": "The blank only adds HfO₂ to HfO₂, which should shift nothing, yet its vacuum step lies 0.26 ± 0.05 V from that of the stack with no layer, for an unknown cause. So the zero of these shifts is unsure by about that much, and those from the blank were mostly more negative than the measured ones.", "threshold_shift_of_all_cells_V": {"mean": -0.857, "standard_error": 0.074, "cells": 128, "mean_from_the_stack_with_no_layer": -0.592}, "r2SCAN": {"vacuum_step_hafnia_less_silica_eV": -0.473, "slab_gap_eV": 4.324, "highest_filled_state_shares": {"Si": 0.0, "O": 0.94, "Hf": 0.06, "Gd": 0.0, "Ba": 0.0}, "lowest_empty_state_shares": {"Si": 0.01, "O": 0.2, "Hf": 0.63, "Gd": 0.13, "Ba": 0.03}, "threshold_shift_V": -1.055, "largest_force_left_eV_per_angstrom": 0.429, "dopants": {"Ba": {"effective_coordination_number": 5.19, "oxygen_bond_angstrom": 2.753, "share_of_its_oxygens_on_Si": 0.5, "share_of_its_oxygens_on_Hf": 0.5}, "Gd": {"effective_coordination_number": 5.26, "oxygen_bond_angstrom": 2.293, "share_of_its_oxygens_on_Si": 0.67, "share_of_its_oxygens_on_Hf": 0.41}}, "Si_O_Si_bridges": 40, "oxygens_on_one_Si": 16, "O_O_bonds": 0}, "structure_from_the_learned_potentials": {"cell_angstrom": [10.5, 10.5, 29.0], "elements": "Si O O O O O O O O O Si O Si O O Si Si Si O O O O Si O O O O O Si O O Si O O O Si Si O O O O O O O O Si O Si O O Si Si Si O Si Si Si Si O O Si O O Si O O O Si O O Si O O O Hf Hf Hf O O Hf Hf O O O O Hf O O O Hf O O Hf O O O Hf O O Hf Hf Hf O Hf O O O O Hf O Hf O O O Hf Hf O O O O Hf O Hf O Hf O O O O Hf O O O O O O O Hf O O O O Hf Hf O O O Gd Ba O O Gd O Gd O Gd O O Gd Gd O O Ba", "tags": "1011111110001011000010010010010011111100010010001011111110001100110001112112111111112222111212121212212112212222211121222121221212221121112112221111111111111111111", "positions_angstrom": [[4.755, 3.045, 15.23], [1.604, 3.578, 8.436], [8.982, 1.562, 9.544], [1.238, 5.39, 10.242], [9.771, 6.431, 11.527], [5.93, 3.926, 14.487], [7.966, 9.754, 12.204], [4.649, 1.445, 14.801], [7.972, 9.636, 9.594], [5.848, 6.997, 8.799], [1.526, 3.075, 6.903], [8.261, 9.441, 5.172], [9.341, 2.616, 10.73], [1.726, 1.472, 6.838], [8.305, 6.599, 9.577], [0.766, 6.767, 10.897], [8.939, 3.014, 5.818], [4.393, 4.19, 6.845], [9.164, 0.213, 7.295], [5.529, 4.785, 5.787], [3.02, 9.478, 10.007], [5.599, 0.946, 6.001], [9.341, 0.075, 5.677], [2.151, 9.266, 13.639], [7.541, 5.536, 7.356], [2.897, 3.779, 6.24], [3.941, 1.439, 9.885], [0.413, 10.182, 5.416], [8.28, 0.438, 8.616], [4.549, 6.518, 13.515], [4.138, 5.215, 8.078], [7.196, 8.347, 5.804], [1.606, 7.253, 12.199], [6.504, 7.96, 11.453], [0.378, 10.398, 12.075], [1.607, 0.312, 12.981], [2.104, 8.594, 8.923], [5.347, 9.719, 13.555], [1.435, 9.415, 7.656], [3.192, 10.084, 5.767], [8.231, 4.339, 5.115], [0.444, 2.845, 10.678], [5.116, 2.912, 7.541], [6.744, 0.899, 8.33], [8.751, 4.093, 10.267], [7.1, 5.345, 5.797], [7.702, 2.66, 6.842], [7.386, 6.855, 8.3], [3.178, 7.476, 8.472], [7.171, 6.848, 5.116], [1.534, 3.815, 10.024], [4.338, 6.47, 9.074], [3.682, 2.158, 11.337], [4.968, 2.755, 12.044], [4.312, 10.422, 9.564], [8.518, 5.574, 10.815], [7.033, 9.404, 10.913], [1.708, 10.411, 6.399], [7.702, 8.119, 7.334], [9.097, 1.572, 5.026], [5.854, 0.309, 14.6], [5.526, 10.025, 10.571], [4.488, 10.1, 7.996], [6.295, 1.896, 7.139], [0.882, 7.919, 9.763], [2.868, 1.062, 12.261], [5.653, 8.899, 5.822], [4.717, 10.113, 6.387], [10.487, 3.394, 6.329], [2.855, 3.501, 10.893], [1.184, 7.861, 13.684], [4.252, 6.285, 10.682], [4.78, 5.99, 23.973], [1.092, 6.049, 20.219], [5.113, 5.636, 18.556], [6.219, 9.494, 22.447], [10.323, 2.266, 18.285], [5.545, 7.623, 18.578], [7.861, 8.059, 17.66], [7.868, 0.572, 19.876], [0.033, 7.81, 19.601], [0.17, 7.848, 17.665], [6.504, 9.601, 20.323], [10.091, 8.085, 13.965], [2.338, 5.992, 23.922], [0.968, 2.493, 22.441], [10.031, 9.492, 23.973], [5.104, 0.743, 22.156], [9.11, 5.715, 15.876], [5.281, 2.316, 18.748], [9.048, 2.783, 19.739], [10.353, 7.743, 22.159], [6.019, 8.066, 16.565], [5.105, 7.742, 22.16], [7.45, 5.566, 12.03], [10.354, 4.243, 22.157], [8.018, 0.668, 16.606], [2.338, 2.493, 23.915], [9.007, 2.548, 16.58], [8.885, 4.241, 23.55], [6.222, 2.492, 22.452], [8.011, 4.493, 19.972], [10.031, 5.992, 23.973], [7.317, 7.818, 19.726], [4.109, 8.157, 16.102], [5.104, 4.241, 22.159], [2.38, 0.74, 21.96], [9.164, 9.841, 15.727], [0.97, 5.993, 22.447], [2.338, 9.496, 23.92], [3.632, 4.24, 23.548], [7.589, 2.495, 23.929], [7.632, 4.238, 21.966], [5.283, 2.946, 16.788], [2.124, 4.551, 19.352], [9.278, 7.755, 16.204], [7.632, 0.748, 21.966], [1.294, 2.512, 20.158], [7.631, 7.742, 21.965], [4.779, 9.492, 23.971], [3.632, 0.741, 23.545], [6.503, 2.388, 20.357], [6.219, 5.991, 22.449], [1.307, 0.933, 18.026], [3.633, 7.741, 23.549], [7.589, 9.496, 23.92], [6.84, 4.299, 18.359], [2.382, 4.244, 21.961], [1.201, 9.438, 20.24], [8.884, 7.742, 23.549], [10.033, 2.491, 23.97], [10.353, 0.742, 22.155], [9.194, 0.54, 18.321], [0.945, 3.921, 17.856], [4.78, 2.49, 23.974], [3.921, 0.903, 18.996], [6.748, 0.96, 18.233], [2.159, 0.693, 19.812], [7.589, 5.993, 23.922], [8.965, 9.053, 19.977], [6.356, 5.923, 20.313], [2.382, 7.742, 21.965], [0.969, 9.492, 22.445], [8.885, 0.742, 23.55], [7.38, 7.668, 15.071], [3.165, 5.749, 18.029], [7.302, 1.097, 14.584], [9.274, 0.524, 13.421], [0.667, 3.972, 15.195], [8.91, 2.258, 12.212], [8.898, 6.293, 19.712], [4.363, 8.215, 12.243], [1.034, 1.138, 14.267], [3.613, 6.149, 15.515], [4.131, 3.899, 19.414], [7.372, 4.431, 16.167], [1.654, 6.796, 14.796], [3.354, 3.852, 15.123], [5.35, 4.845, 12.351], [8.037, 7.608, 13.054], [6.113, 10.103, 16.104], [5.681, 5.914, 16.6], [2.738, 10.283, 16.185]]}, "structure_after_r2SCAN": {"cell_angstrom": [10.5, 10.5, 29.0], "elements": "Si O O O O O O O O O Si O Si O O Si Si Si O O O O Si O O O O O Si O O Si O O O Si Si O O O O O O O O Si O Si O O Si Si Si O Si Si Si Si O O Si O O Si O O O Si O O Si O O O Hf Hf Hf O O Hf Hf O O O O Hf O O O Hf O O Hf O O O Hf O O Hf Hf Hf O Hf O O O O Hf O Hf O O O Hf Hf O O O O Hf O Hf O Hf O O O O Hf O O O O O O O Hf O O O O Hf Hf O O O Gd Ba O O Gd O Gd O Gd O O Gd Gd O O Ba", "tags": "1011111110001011000010010010010011111100010010001011111110001100110001112112111111112222111212121212212112212222211121222121221212221121112112221111111111111111111", "positions_angstrom": [[4.794, 3.365, 15.058], [1.604, 3.578, 8.436], [8.996, 1.573, 9.52], [1.301, 5.418, 10.21], [9.831, 6.41, 11.484], [5.961, 4.227, 14.294], [7.994, 9.807, 12.124], [4.72, 1.762, 14.674], [7.964, 9.626, 9.551], [5.848, 6.997, 8.799], [1.526, 3.075, 6.903], [8.261, 9.441, 5.172], [9.376, 2.657, 10.671], [1.726, 1.472, 6.838], [8.33, 6.631, 9.559], [0.81, 6.787, 10.85], [8.939, 3.014, 5.818], [4.393, 4.19, 6.845], [9.164, 0.213, 7.295], [5.529, 4.785, 5.787], [3.027, 9.505, 9.993], [5.599, 0.946, 6.001], [9.341, 0.075, 5.677], [2.235, 9.413, 13.44], [7.541, 5.536, 7.356], [2.897, 3.779, 6.24], [3.966, 1.499, 9.781], [0.413, 10.182, 5.416], [8.28, 0.438, 8.616], [4.569, 6.694, 13.412], [4.138, 5.215, 8.078], [7.196, 8.347, 5.804], [1.632, 7.325, 12.135], [6.495, 8.003, 11.428], [0.478, 10.548, 11.842], [1.683, 0.448, 12.782], [2.117, 8.615, 8.904], [5.405, 10.032, 13.459], [1.435, 9.415, 7.656], [3.192, 10.084, 5.767], [8.231, 4.339, 5.115], [0.484, 2.886, 10.667], [5.116, 2.912, 7.541], [6.744, 0.899, 8.33], [8.806, 4.124, 10.152], [7.1, 5.345, 5.797], [7.702, 2.66, 6.842], [7.386, 6.855, 8.3], [3.192, 7.524, 8.387], [7.171, 6.848, 5.116], [1.576, 3.844, 10.011], [4.317, 6.51, 9.028], [3.803, 2.238, 11.238], [5.091, 2.855, 11.9], [4.311, 10.463, 9.541], [8.562, 5.575, 10.764], [7.027, 9.437, 10.877], [1.708, 10.411, 6.399], [7.702, 8.119, 7.334], [9.097, 1.572, 5.026], [5.94, 0.644, 14.468], [5.53, 10.083, 10.542], [4.488, 10.1, 7.996], [6.295, 1.896, 7.139], [0.888, 7.925, 9.708], [3.019, 1.123, 12.148], [5.653, 8.899, 5.822], [4.717, 10.113, 6.387], [10.487, 3.394, 6.329], [2.914, 3.565, 10.864], [1.228, 8.062, 13.557], [4.166, 6.387, 10.623], [5.003, 6.46, 23.687], [1.27, 6.491, 19.964], [5.278, 6.047, 18.376], [6.442, 9.963, 22.16], [10.492, 2.718, 18.016], [5.67, 8.034, 18.388], [7.965, 8.458, 17.447], [8.048, 1.022, 19.62], [0.193, 8.251, 19.372], [0.282, 8.236, 17.432], [6.693, 10.063, 20.048], [10.16, 8.429, 13.789], [2.561, 6.462, 23.636], [1.191, 2.962, 22.155], [10.254, 9.961, 23.686], [5.327, 1.212, 21.869], [9.144, 6.132, 15.457], [5.438, 2.747, 18.546], [9.245, 3.268, 19.459], [10.576, 8.212, 21.872], [6.078, 8.461, 16.39], [5.328, 8.21, 21.873], [7.511, 5.588, 11.984], [10.577, 4.712, 21.871], [8.153, 1.068, 16.405], [2.561, 2.962, 23.628], [9.162, 2.941, 16.316], [9.108, 4.71, 23.264], [6.445, 2.961, 22.165], [8.192, 4.946, 19.7], [10.254, 6.461, 23.686], [7.486, 8.267, 19.475], [4.187, 8.514, 15.871], [5.327, 4.71, 21.872], [2.603, 1.209, 21.673], [9.274, 10.182, 15.569], [1.192, 6.462, 22.16], [2.561, 9.965, 23.633], [3.855, 4.709, 23.261], [7.812, 2.964, 23.642], [7.855, 4.707, 21.68], [5.331, 3.357, 16.606], [2.273, 4.966, 19.136], [9.355, 8.138, 16.027], [7.855, 1.217, 21.68], [1.478, 2.964, 19.897], [7.854, 8.211, 21.679], [5.002, 9.96, 23.684], [3.855, 1.21, 23.258], [6.709, 2.849, 20.1], [6.442, 6.46, 22.162], [1.479, 1.396, 17.77], [3.856, 8.21, 23.262], [7.812, 9.965, 23.633], [6.965, 4.7, 18.131], [2.605, 4.713, 21.674], [1.37, 9.891, 19.963], [9.106, 8.211, 23.263], [10.256, 2.96, 23.684], [10.576, 1.211, 21.868], [9.365, 0.996, 18.079], [1.098, 4.38, 17.61], [5.003, 2.959, 23.687], [4.091, 1.345, 18.785], [6.917, 1.434, 17.993], [2.323, 1.136, 19.546], [7.812, 6.462, 23.635], [9.136, 9.488, 19.686], [6.56, 6.358, 20.059], [2.604, 8.211, 21.678], [1.192, 9.962, 22.159], [9.108, 1.211, 23.263], [7.429, 8.086, 14.92], [3.331, 6.189, 17.864], [7.389, 1.43, 14.429], [9.358, 0.567, 13.309], [0.676, 4.315, 14.865], [8.941, 2.364, 12.16], [9.072, 6.736, 19.449], [4.356, 8.46, 12.253], [1.12, 1.262, 14.07], [3.648, 6.448, 15.455], [4.278, 4.308, 19.188], [7.446, 4.779, 15.922], [1.642, 7.052, 14.729], [3.374, 4.124, 14.904], [5.337, 5.022, 12.149], [8.12, 7.642, 12.975], [6.217, 10.476, 15.982], [5.792, 6.312, 16.426], [2.789, 10.63, 15.958]]}, "run_times": ["melt and quench of 2 cells with the learned potential PET-MAD, 64 runs (163 atoms): 2,073 to 5,103 s each on 4 vCPUs (AMD EPYC, Intel Xeon).", "r²SCAN relaxation in VASP, 128 runs (163 atoms): 1,079 to 4,768 s each on 16 vCPUs (AMD EPYC, Intel Xeon).", "HSE06 single point in VASP, 4 runs (163 atoms): 1,829 to 2,457 s each on 16 vCPUs (AMD EPYC, Intel Xeon)."]}